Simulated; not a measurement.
{"formula": "RbUSeS", "space_group": "R3m", "property": "Bader charges", "method": {"name": "r²SCAN+rVV10, with Bader's analysis of the density", "program": "our DFT code", "known_error": "In our tests on over 100 crystals, our DFT code's and VASP's mean charges of an element differed by 0.01 e in the median, and by about 0.3 e at most, in perchlorates, where our DFT code's match a calculation with all the electrons."}, "notes": ["A Bader charge is not an oxidation state: in a salt it's usually smaller, and in an alloy it also counts how the atoms share the space.", "Our own script averages the atoms' charges, and gives any maximum of the density on a bond between two like atoms of a non-metal or metalloid to those atoms.", "Electrons between the atoms, as in an electride, count as an atom's unless the density has a maximum there.", "The values leave out spin–orbit coupling.", "The remaining notes are on the crystal's structure and ground state.", "A partly filled 5f shell has several states in r²SCAN, and a calculation can end in one that is up to 0.1 eV per atom above the lowest, with another gap and another ranking of the magnetic orders.", "The ground state's moments on uranium are the spins alone, without the orbital moments that spin–orbit coupling brings. The real moments on uranium, and their order, may be quite different, or they may vanish.", "r²SCAN puts the filled 5f levels of uranium too high and the empty ones too low, which can close a gap, and then makes its magnetic order unreliable.", "r²SCAN+rVV10 can give a metal moments that are too large, or that the real one lacks, and can choose the wrong order."], "caution": "The crystal's structure or ground state is in some doubt; see the notes after the results.", "values": {"mean_charges_e": {"Rb": 0.79, "U": 1.86, "Se": -1.28, "S": -1.37}, "mean_basin_volumes_Å3": {"Rb": 28.3, "U": 22.2, "Se": 36.8, "S": 32.5}}, "structure": {"cell": {"a": 4.173, "c": 23.883}, "sites": [["Rb", "3a", 0, 0, 0], ["U", "3a", 0, 0, 0.1742], ["Se", "3a", 0, 0, 0.7697], ["S", "3a", 0, 0, 0.5708]], "relaxed_in": "r²SCAN+rVV10", "starting_structure": "a calculated one from the Alexandria database"}, "ground_state": {"method": "r²SCAN+rVV10", "program": "our DFT code", "energy_above_hull_meV_per_atom": 25, "magnetic_order": "ferromagnetic", "kind_of_order_is_decided_in_this_method": false}, "notes_on_the_results": {"notes": ["The remaining notes are on the crystal's structure and ground state.", "The magnetic order is undecided, since the lowest states are too close to rank with confidence.", "The ground state's bands, in r²SCAN+rVV10, touch or overlap only slightly, and that functional can close a real gap.", "Spin–orbit coupling takes the ground state's density of states at the Fermi level from 0.10 to 0.13 per eV per atom."]}, "run_times": {"this_property": ["Our DFT code, r²SCAN+rVV10 single point with Bader charges (4 atoms, 2,048 k-points, spin-polarised): 56 s on 16 vCPUs (Intel Xeon)."]}}